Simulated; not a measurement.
{"formula": "ZrPt", "space_group": "Cmcm", "property": "relaxed structure and ground state", "method": {"name": "PBE+D3", "program": "dft", "in_general": "The crystal is relaxed with density functional theory in a plane-wave PAW code, using PBE+D3, with spin. That is PBE, a GGA functional, with the D3(BJ) correction for dispersion forces. DFT starts from a learned potential's guess (PET-MAD or PET-OMat) where that lies near the starting structure, and from the starting structure too where the guess goes far. A few collinear magnetic orders are tried wherever a moment survives, and the relaxation keeps the starting symmetry unless such an order lowers it. All this is at 0 K, for perfectly ordered crystals, without zero-point energy, spin–orbit coupling or a Hubbard U."}, "values": {"volume_Å3_per_atom": 18.74, "density_g_per_cm3": 12.69, "formation_energy_eV_per_atom": -1.083, "band_gap_eV": 0.0, "magnetic_order": "none"}, "structure": {"cell": {"a": 3.385, "b": 10.318, "c": 4.292}, "sites": [["Zr", "4c", 0, 0.1421, 0.25], ["Pt", "4c", 0, 0.4082, 0.25]], "relaxed_in": "PBE+D3", "starting_structure": "a calculated one from the Materials Project", "before_relaxation": {"space_group": "Cmcm", "cell": {"a": 3.433, "b": 10.407, "c": 4.282}, "sites": [["Zr", "4c", 0, 0.1413, 0.25], ["Pt", "4c", 0, 0.4077, 0.25]]}}, "notes_on_the_results": {"notes": ["Relaxed ZrPt: space group Cmcm, 4 atoms in the primitive cell, 18.74 Å³ per atom, 12.69 g/cm³", "Neighbours: Zr has 7 Pt (1 at 2.75, 4 at 2.78 and 2 at 2.95 Å) and 6 Zr (2 at 3.39 and 4 at 3.53 Å). Pt has 7 Zr (1 at 2.75, 4 at 2.78 and 2 at 2.95 Å) and 2 Pt at 2.86 Å.", "Formation energy: −1.083 eV per atom, from hcp Zr (space group P6_3/mmc) and fcc Pt (space group Fm-3m).", "Magnetism: no moments. No lower state came from starting with parallel spins.", "Band gap (PBE+D3): none, so it is a metal. The density of states at the Fermi level, averaged over about 0.1 eV, is 0.39 per eV per atom."]}, "run_times": {"this_calculation": ["PBE+D3 single point, 4 runs (4 atoms): from 3 s (432 k-points, light settings) to 7 s (144 k-points, spin-polarised) on 4 vCPUs, summing to 19 s.", "PBE+D3 relaxation (4 atoms, 480 k-points, 7 steps): 8 s on 4 vCPUs (AMD EPYC).", "PBE+D3 relaxation (4 atoms, 3,000 k-points, 5 steps): 8 s on 16 vCPUs (AMD EPYC).", "PBE+D3 single point with band energies (4 atoms, 576 k-points, bands at 490 k-points): 12 s on 4 vCPUs (AMD EPYC).", "s-dftd3, D3 dispersion energies at several volumes (4 atoms): 1 s on 4 vCPUs (AMD EPYC).", "Together these used 4.8 vCPU-minutes."]}}